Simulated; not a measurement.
{"material": "Al0.75Sc0.25N with Zn on 4.17% of the cation sites and O on 4.17% of the anion sites, stress-free", "wanted": "its permittivity, stiffness and piezoelectric constants", "series": ["Wurtzites with 2 Zn on cation sites and 2 O on anion sites, in a cell of 48 formula units, stress-free: the host changes", "Al0.75Sc0.25N with 2 X on cation sites and 2 O on anion sites, in a cell of 48 formula units, stress-free: the element X changes", "Al0.75Sc0.25N with n Zn on cation sites and n O on anion sites, in a cell of 48 formula units, stress-free: the number n changes"], "method": "Plane-wave PAW DFT in our DFT code, at 0 K, in a neutral periodic cell of 48 formula units, Al34Sc12Zn2N46O2, with a smooth cutoff centred at 570 eV (510 in HSE06). Structures were searched with the learned potential PET-MAD, and relaxed on the forces of r²SCAN+rVV10. The cations are in one fixed quasi-random arrangement. Vacancies and guest anions are on the lowest sites that a search of the stress-free phase found. The cell's a and c are relaxed, and it keeps its hexagonal shape. Values in r²SCAN, PBEsol, LDA and HSE06 are each relaxed again in that functional, on its own lattice. Gaps are between the last filled and the first empty level on four k-points that include Γ, after a search for lower electronic states. Optical permittivities and Born charges are by perturbation theory, on k-points that our DFT code refines. The ions' harmonic response, the stiffness and the Berry phases are by finite differences on the k-point (¼, ¼, ¼), and in HSE06 on those four points.", "definitions": "Permittivities are relative and at fixed strain, stiffnesses are at fixed field, and piezoelectric constants are the proper ones. All are those of one domain, with no part from moving walls, hopping defects or a change of phase. Axis 3 is c, from a cation to the anion that it bonds along c, and the tensors are averaged about it. d33f = e33/C33 and e31f = e31 − e33·C13/C33 are a clamped film's, kt² = e33²/(e33² + ε₀·ε33·C33), and the sound speed is the longitudinal one at open circuit. The effective polar frequency is that at which one vibration with all the Born charges' strength would give the ions' part of the permittivity. The shifts are means along axis 3, for a field or a strain along it, and linearity is tested only there. Coordinations are Hoppe's effective ones.", "known_errors": ["Mean errors of r²SCAN+rVV10 against measurements at room temperature, with marks that were set beforehand: undoped wurtzites' stiffness, 5% on 15 values (mark 10%); undoped wurtzites' piezoelectric constants, 17% on 6 values (mark 20%); undoped wurtzites' static permittivity, 8% on 5 values (mark 15%); AlScN's stiffness, 5% on 14 values (mark 10%) and 8% on 6 changes with doping (mark 50%); AlScN's piezoelectric constants e, 10% on 11 values (mark 20%) and 22% on 2 changes with doping (mark 50%); AlScN's piezoelectric constants d, 13% on 7 values (mark 30%); d33 in wurtzite alloys other than AlScN, 57% on 4 values (mark 30%), which misses; their gain in d33, 37% on 6 changes with doping (mark 50%); AlN alloys' coupling, 36% on 7 values (mark 30%) and 65% on 2 changes with doping (mark 50%), which misses; AlN alloys' sound speed, 6% on 5 values (mark 7%) and 20% on 3 changes with doping (mark 50%); AlN alloys' static permittivity, 19% on 8 values (mark 20%); wurtzites' optical permittivity, 12% on 11 values (mark 10%) and 37% on 5 changes with doping (mark 50%), which misses.", "For AlN and its alloys alone, the sizes were off by these amounts: static permittivity −35 to +15% (9 values); constants e −13 to +24% (14 values); constants d −22 to +28% (9 values); coupling −4 to +94% (7 values); stiffness −16 to +14% (19 values); optical permittivity −6 to −3% (3 values).", "Most alloys' measured values are films' or resonators', and laboratories differ by up to about half, so that error may not all be the method's. Strained films, GaN's piezoelectric constants and hosts other than AlN, GaN and ZnO weren't checked against measurements.", "Against denser k-meshes, in three alloys, the semilocal permittivities, stiffnesses and e33 moved by 0.2% at most, and the shears' e by under 2%.", "In 8 polar cells VASP, along our DFT code's patterns of shifts, differed on average by 12.6% in the ions' part of ε33, 1.2% in e33 and 0.3% in C33.", "In 12 nitride alloys, the standard deviation between two or three quasi-random arrangements was 0 to 8% in e33, 1 to 12% in d33f and 0 to 5% in ε33."], "phases": {"wurtzite": {"static_permittivity_33": {"r²SCAN+rVV10": 12.08, "r²SCAN": 12.1, "PBEsol": 12.89, "LDA": 12.67, "HSE06": 11.98}, "static_permittivity_11": {"r²SCAN+rVV10": 9.17, "r²SCAN": 9.21, "PBEsol": 9.72, "LDA": 9.52, "HSE06": 9.01}, "optical_permittivity_33": {"r²SCAN+rVV10": 4.99, "r²SCAN": 4.97, "PBEsol": 5.46, "LDA": 5.39, "HSE06": 4.77}, "optical_permittivity_11": {"r²SCAN+rVV10": 4.79, "r²SCAN": 4.77, "PBEsol": 5.21, "LDA": 5.15, "HSE06": 4.59}, "e33_C_per_m2": {"r²SCAN+rVV10": 2.25, "r²SCAN": 2.17, "PBEsol": 2.35, "LDA": 2.48, "HSE06": 2.27}, "e31_C_per_m2": {"r²SCAN+rVV10": -0.71, "r²SCAN": -0.68, "PBEsol": -0.72, "LDA": -0.76, "HSE06": -0.69}, "e15_C_per_m2": {"r²SCAN+rVV10": -0.29, "r²SCAN": -0.27, "PBEsol": -0.29, "LDA": -0.31, "HSE06": -0.28}, "d33_pm_per_V": {"r²SCAN+rVV10": 15.0, "r²SCAN": 14.0, "PBEsol": 18.1, "LDA": 19.2, "HSE06": 15.2}, "d31_pm_per_V": {"r²SCAN+rVV10": -5.6, "r²SCAN": -5.3, "PBEsol": -6.8, "LDA": -7.1, "HSE06": -5.7}, "d15_pm_per_V": {"r²SCAN+rVV10": -2.8, "r²SCAN": -2.7, "PBEsol": -3.1, "LDA": -3.2, "HSE06": -2.7}, "d33f_pm_per_V": {"r²SCAN+rVV10": 9.11, "r²SCAN": 8.73, "PBEsol": 10.51, "LDA": 10.82, "HSE06": 9.27}, "e31f_C_per_m2": {"r²SCAN+rVV10": -1.88, "r²SCAN": -1.77, "PBEsol": -2.04, "LDA": -2.21, "HSE06": -1.88}, "thickness_coupling_kt2_percent": {"r²SCAN+rVV10": 16.1, "r²SCAN": 15.0, "PBEsol": 17.8, "LDA": 19.3, "HSE06": 16.5}, "C33_GPa": {"r²SCAN+rVV10": 247, "r²SCAN": 249, "PBEsol": 224, "LDA": 230, "HSE06": 245}, "C11_GPa": {"r²SCAN+rVV10": 320, "r²SCAN": 319, "PBEsol": 301, "LDA": 316, "HSE06": 322}, "C12_GPa": {"r²SCAN+rVV10": 145, "r²SCAN": 141, "PBEsol": 141, "LDA": 151, "HSE06": 143}, "C13_GPa": {"r²SCAN+rVV10": 128, "r²SCAN": 125, "PBEsol": 126, "LDA": 134, "HSE06": 128}, "C44_GPa": {"r²SCAN+rVV10": 101, "r²SCAN": 101, "PBEsol": 93, "LDA": 98, "HSE06": 103}, "sound_speed_along_c_km_per_s": {"r²SCAN+rVV10": 9.2, "r²SCAN": 9.2, "PBEsol": 8.86, "LDA": 8.95, "HSE06": 9.19}, "gap_eV": {"r²SCAN+rVV10": 3.54, "r²SCAN": 3.57, "PBEsol": 3.12, "LDA": 3.08, "HSE06": 4.52}, "lattice_constants_A": {"r²SCAN+rVV10": [3.221, 5.018], "r²SCAN": [3.224, 5.031], "PBEsol": [3.226, 5.012], "LDA": [3.202, 4.963], "HSE06": [3.223, 5.016]}, "what_explains_them_in_r²SCAN+rVV10": {"c_over_a": 1.558, "mean_u": 0.3896, "least_and_most_buckling_of_a_column_A": [0.35, 0.64], "volume_per_cation_site_A3": 22.54, "density_g_per_cm3": 3.475, "by_element": {"Al": {"coordination": 4.0, "bond_A": 1.898, "bader_charge_e": 2.5, "born_charge_11_33_e": [2.61, 2.71], "shift_against_N_pm_per_MV_per_cm": 0.25, "shift_against_N_pm_per_percent_of_strain": 1.0}, "Sc": {"coordination": 4.0, "bond_A": 2.071, "bader_charge_e": 1.89, "born_charge_11_33_e": [3.04, 3.26], "shift_against_N_pm_per_MV_per_cm": 0.47, "shift_against_N_pm_per_percent_of_strain": 2.45}, "Zn": {"coordination": 3.7, "bond_A": 2.025, "bader_charge_e": 1.09, "born_charge_11_33_e": [1.8, 2.07], "shift_against_N_pm_per_MV_per_cm": 0.27, "shift_against_N_pm_per_percent_of_strain": 1.15}, "N": {"coordination": 3.8, "bond_A": 1.93, "bader_charge_e": -2.32, "born_charge_11_33_e": [-2.69, -2.84]}, "O": {"coordination": 3.3, "bond_A": 1.94, "bader_charge_e": -1.57, "born_charge_11_33_e": [-2.4, -2.56], "shift_against_N_pm_per_MV_per_cm": 0.11, "shift_against_N_pm_per_percent_of_strain": 0.78}}, "largest_shear_stress_that_the_held_shape_leaves_GPa": 0.3, "vacancies'_and_guest_anions'_sites": [{"what": "O", "bonded_sites": ["Al", "Sc", "Sc", "Zn"], "nearest_dopant_A": 1.9}, {"what": "O", "bonded_sites": ["Al", "Al", "Sc", "Zn"], "nearest_dopant_A": 1.9}], "effective_polar_frequency_11_33_per_cm": [611, 505], "ions'_part_of_the_permittivity_33": {"linear": 7.09, "between fields of ±1 MV/cm": 7.08}, "with_the_ions_clamped": {"e33_C_per_m2": -0.51, "C33_GPa": 387}, "ions'_part_of_e33_C_per_m2": {"linear": 2.76, "between strains of ±0.5%": 2.77}}}}, "changes": {"from": "AlN with Sc on 25% of the cation sites, stress-free", "the wurtzite phase's static permittivity along c": {"r²SCAN+rVV10": 0.11, "r²SCAN": 0.12, "PBEsol": 0.09, "LDA": 0.09, "HSE06": 0.12, "methods_agree_on_the_sign": "yes"}, "the wurtzite phase's e33, in C/m²": {"r²SCAN+rVV10": 0.0, "r²SCAN": 0.0, "PBEsol": -0.01, "LDA": -0.01, "HSE06": 0.0, "methods_agree_on_the_sign": "too close to tell"}, "the wurtzite phase's d33 with its plane clamped, in pm/V": {"r²SCAN+rVV10": 0.05, "r²SCAN": 0.07, "PBEsol": -0.04, "LDA": -0.02, "HSE06": 0.07, "methods_agree_on_the_sign": "too close to tell"}, "the wurtzite phase's thickness coupling kt², in %": {"r²SCAN+rVV10": 0.0, "r²SCAN": 0.0, "PBEsol": -0.2, "LDA": -0.2, "HSE06": -0.1, "methods_agree_on_the_sign": "too close to tell"}, "the wurtzite phase's C33, in GPa": {"r²SCAN+rVV10": -1, "r²SCAN": -2, "PBEsol": 0, "LDA": 0, "HSE06": -1, "methods_agree_on_the_sign": "too close to tell"}}, "r²SCAN+rVV10_structure_of_the_wurtzite_phase": {"cell_A": [[9.662, 0.0, 0.0], [0.0, 11.157, 0.0], [0.0, 0.0, 10.036]], "fractional_positions": {"Al": "0.9975 0.0051 0.9996; 0.1609 0.2519 0.0016; 0.9994 0.1637 0.2511; 0.1636 0.4109 0.2490; 0.9936 0.0015 0.5020; 0.1536 0.2533 0.5007; 0.9943 0.1672 0.7507; 0.1587 0.4156 0.7523; 0.0000 0.4983 0.9982; 0.1569 0.9253 0.2581; 0.9961 0.4991 0.5059; 0.1555 0.7528 0.5090; 0.9913 0.6640 0.7464; 0.1592 0.9204 0.7485; 0.3308 0.1739 0.2614; 0.5052 0.4104 0.2589; 0.5102 0.2482 0.4993; 0.3323 0.4944 0.0069; 0.5010 0.7476 0.9984; 0.5063 0.9210 0.2577; 0.5085 0.7512 0.5043; 0.5034 0.9130 0.7461; 0.8357 0.2478 0.0017; 0.6698 0.1614 0.2576; 0.6741 0.9979 0.5039; 0.8343 0.2491 0.5026; 0.6756 0.1623 0.7468; 0.6671 0.5022 0.0025; 0.8356 0.7493 0.9971; 0.8367 0.9201 0.2529; 0.6785 0.5036 0.4983; 0.8357 0.7516 0.5037; 0.6747 0.6755 0.7526; 0.8396 0.9159 0.7480", "Sc": "0.1508 0.7516 0.9903; 0.3310 0.0005 0.0050; 0.5043 0.2545 0.0014; 0.3327 0.9959 0.4848; 0.3280 0.1668 0.7359; 0.5096 0.4184 0.7385; 0.3280 0.6712 0.2418; 0.3275 0.4962 0.4865; 0.3316 0.6666 0.7461; 0.6727 0.9947 0.9930; 0.8393 0.4141 0.2388; 0.6698 0.6734 0.2438", "Zn": "0.9885 0.6636 0.2600; 0.8504 0.4069 0.7602", "N": "0.9997 0.0028 0.1910; 0.1641 0.2466 0.1936; 0.9972 0.1637 0.4405; 0.1462 0.4106 0.4357; 0.9986 0.0039 0.6907; 0.1461 0.2565 0.6885; 0.9985 0.1689 0.9423; 0.1661 0.4158 0.9438; 0.0191 0.5026 0.1830; 0.9981 0.6648 0.4583; 0.1459 0.9108 0.4427; 0.0069 0.5046 0.6928; 0.1499 0.7570 0.7019; 0.9821 0.6553 0.9339; 0.1544 0.9271 0.9363; 0.3316 0.0040 0.2249; 0.5026 0.2455 0.2116; 0.3305 0.1844 0.4541; 0.5200 0.4135 0.4520; 0.3325 0.9841 0.6942; 0.5163 0.2417 0.6883; 0.3231 0.1749 0.9438; 0.5013 0.4310 0.9436; 0.3361 0.4837 0.2048; 0.4965 0.7666 0.1857; 0.3310 0.6838 0.4553; 0.5192 0.9106 0.4447; 0.3222 0.4897 0.6909; 0.5149 0.7512 0.6921; 0.3361 0.6595 0.9627; 0.4976 0.9041 0.9333; 0.6682 0.0003 0.2018; 0.8332 0.2333 0.1911; 0.6715 0.1620 0.4465; 0.8345 0.4154 0.4511; 0.6709 0.9962 0.6970; 0.8334 0.2408 0.6888; 0.6793 0.1702 0.9344; 0.8314 0.4147 0.9643; 0.6541 0.4963 0.1897; 0.8408 0.7652 0.1826; 0.6713 0.6669 0.4510; 0.8349 0.9157 0.4444; 0.8337 0.7532 0.6928; 0.6681 0.6669 0.9446; 0.8504 0.9093 0.9354", "O": "0.1635 0.7742 0.1929; 0.6761 0.5214 0.6843"}}, "run_times": ["one phase's search with PET-MAD, and its r²SCAN+rVV10 relaxations in our DFT code, 2 runs (96 atoms): 588 to 1,535 s each on 8 vCPUs (Intel Xeon).", "r²SCAN+rVV10 relaxations and responses to fields and strains, for 1 phase, in our DFT code (96 atoms): 1,250 s on 16 vCPUs (AMD EPYC 9755).", "the phases relaxed again in r²SCAN, in our DFT code, with steps from PET-MAD (96 atoms): 88 s on 8 vCPUs (Intel Xeon).", "r²SCAN relaxations and responses to fields and strains, for 1 phase, in our DFT code (96 atoms): 401 s on 16 vCPUs (AMD EPYC).", "the phases relaxed again in PBEsol, in our DFT code, with steps from PET-MAD (96 atoms): 78 s on 8 vCPUs (Intel Xeon).", "PBEsol relaxations and responses to fields and strains, for 1 phase, in our DFT code (96 atoms): 440 s on 16 vCPUs (Intel Xeon 6975P-C).", "the phases relaxed again in LDA, in our DFT code, with steps from PET-MAD (96 atoms): 44 s on 8 vCPUs (AMD EPYC).", "LDA relaxations and responses to fields and strains, for 1 phase, in our DFT code (96 atoms): 418 s on 16 vCPUs (AMD EPYC).", "HSE06 relaxations and responses to fields and strains, for 1 phase, in our DFT code (96 atoms): 10,092 s on 16 vCPUs (Intel Xeon Platinum 8259CL)."]}